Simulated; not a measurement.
{"formula": "NaErO2", "space_group": "C2/c", "property": "point defect", "of": {"defect": "F on O's site", "site": ["O", "8f", 0.2056, 0.4365, 0.2082]}, "method": {"name": "HSE06 supercell at one k-point, with the atoms held where r²SCAN left them after a search in PBEsol, and corrected for its size", "program": "VASP 6.6.1, with our DFT code for the band gap and the permittivities, and pydefect 0.10.1 for the correction"}, "notes": ["Only the nearest neighbours are listed, so longer bonds may be left out.", "The remaining notes are on the crystal's structure and ground state.", "Er is calculated as trivalent, with its 4f electrons held in the core, so their moment and levels are left out. Its PAW file is pslibrary's, regenerated with an added f projector that was set by agreement with VASP.", "The gap in r²SCAN is usually too narrow, but the 4f levels that are left out, above all Pr's and Tb's, can really lie inside a wide gap, and make the real one narrower still."], "caution": "Some of these results are doubtful; see the notes after them.", "structure": {"cell": {"a": 6.565, "b": 13.037, "c": 5.847, "beta": 122.92}, "sites": [["Na", "4e", 0, 0.0557, 0.25], ["Na", "4e", 0, 0.8198, 0.25], ["Er", "4e", 0, 0.3067, 0.25], ["Er", "4e", 0, 0.5672, 0.25], ["O", "8f", 0.2056, 0.4365, 0.2082], ["O", "8f", 0.2296, 0.3119, 0.7099]], "relaxed_in": "r²SCAN", "starting_structure": "a measured one from the Crystallography Open Database"}, "values": {"host_band_gap_eV": 5.87, "stable_charges": [1, 0], "further_charges_may_be_stable": true, "transition_levels": [{"charges": "+1/0", "above_valence_band_eV": null, "below_conduction_band_eV": null}]}, "ground_state": {"method": "r²SCAN", "program": "our DFT code", "energy_above_hull_meV_per_atom": 0, "magnetic_order_without_4f_moments": "none"}, "notes_on_the_results": {"notes": ["Charges from +1 to −3 were calculated, in a supercell of 64 atoms whose images lie 9.8 Å apart. There, at one mean-value k-point, away from Γ, VASP relaxed 21 defect structures with PBEsol, and then, with r²SCAN, the best at each charge that the defect held. A relaxation stops, often at its first step in the second functional, once it is predicted to gain under 4 meV more in the first or 8 meV in the second, and that gain is counted. One that runs out of steps may have up to 50 meV left. The size correction (after Kumagai and Oba) uses a static permittivity of 10.8 to 19.1 by axis. Of two sites it is on the one that is lowest at a charge of +1, by 0.06 eV in PBEsol. Its other charges were started only there, and on another site its levels may differ.", "VASP then ran HSE06 on two of the defect's structures and on the perfect cell, with the atoms held. Those are the states that were stable in r²SCAN or might become so, and the hybrid hasn't tested any other charge. The valence-band top is the perfect cell's highest level, moved by r²SCAN's step from its k-point to the true top, and the gap of 5.9 eV is HSE06's by our DFT code. The 4f electrons of Er are held in the core, so any band edge, level or trapping that they would bring is left out.", "As the Fermi level rises through the gap, the defect's charge goes from +1 to 0. (+1/0) isn't settled: at a charge of 0, the study in r²SCAN, with self-interaction taken out, traps its electron, and the hybrid binds it less than that study does, and by under 0.6 eV if at all, on a structure from that study. It isn't known whether the defect can turn negative.", "Counting from the valence-band top, the study from r²SCAN's energies, in the same gap, has (+1/0) at 5.45 eV. That study's energy at a charge of 0 isn't plain r²SCAN's, whose self-interaction tends to spread a carrier. The trapped electron's energy is taken from its orbital, as calculated in the same structure without that carrier. Not all of that study's levels are settled.", "At a charge of +1, it has 3 Na at 2.34 to 2.75 Å and 3 Er at 2.40 to 2.45 Å, where O had 3 Er at 2.26 Å and 3 Na at 2.37 to 2.67 Å.", "With self-interaction taken out, the study in r²SCAN traps an electron 0.43 eV from the conduction-band bottom, at a charge of 0. Methods can differ by half an eV or more on such a carrier, even on one structure.", "These further numbers aren't settled. A state at a charge of 0 isn't counted, since a carrier is bound less than in r²SCAN with its self-interaction taken out. If it is counted, then by HSE06's own states, at +1 and 0, (+1/0) lies 0.12 eV inside the conduction band.", "No starting structure put a second electron into the first one's distortion, so a state with two may lie lower than any here, which would deepen its level or add one.", "HSE06 often makes so wide a gap too narrow, by a few tenths of an eV or, in the widest, by over 2 eV, so levels may lie further from one edge or both than is given, and one just inside the true gap may be missed."], "on_the_method": {"known_error": "Twenty donors' levels were 0.13 eV from measured ones on average, but the eight deeper than 0.1 eV were 0.3 off and the worst 1.2."}}, "run_times": {"this_property": ["Our DFT code, r²SCAN single point (16 atoms, 48 k-points): 14 s on 4 vCPUs (AMD EPYC).", "Our DFT code, HSE06 single point with band energies (16 atoms, 36 k-points, bands at 2 k-points): 74 s on 16 vCPUs (AMD EPYC).", "Our DFT code, r²SCAN single point with band energies (16 atoms, 90 k-points, bands at 4 k-points): 19 s on 4 vCPUs (AMD EPYC).", "Our DFT code, r²SCAN DFPT Γ-point phonons, permittivity and Born charges with their ground state (16 atoms, 48 k-points, 576-point k-mesh for the field's response in a reduced basis): 6.7 min on 16 vCPUs (AMD EPYC).", "pydefect, finite-size charge corrections, 29 runs: 2 to 3 s each on 4 vCPUs, summing to 63 s.", "Its runs, timed or not, include those on the perfect crystal, and the semilocal search for the defect's structures."]}}